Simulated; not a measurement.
{"formula": "Rb2GeCl5F", "space_group": "I4mm", "property": "band gap", "method": {"name": "HSE06, without phonons or spin–orbit coupling, but for the values that name the coupling", "program": "dft", "known_error": "In our tests on 31 oxides and halides of Zn, Cd, Ga, In, Ge, Sn or Sb, HSE06's gap was nearly always narrower than the measured one, by 0.55 eV on average."}, "values": {"band_gap_eV": 3.77, "gap_type": "direct", "valence_top_at": "Γ", "conduction_bottom_at": "Γ", "least_direct_gap_eV": 3.77, "band_gap_with_spin_orbit_eV": 3.77}, "structure": {"cell": {"a": 6.906, "c": 9.605}, "sites": [["Rb", "4b", 0, 0.5, 0], ["Ge", "2a", 0, 0, 0.2491], ["Cl", "2a", 0, 0, 0.4884], ["Cl", "8c", 0.2363, 0.2363, 0.2482], ["F", "2a", 0, 0, 0.0622]], "relaxed_in": "r²SCAN+rVV10", "starting_structure": "a calculated one from the Alexandria database"}, "ground_state": {"method": "r²SCAN+rVV10", "program": "dft", "energy_above_hull_meV_per_atom": 21, "band_gap_eV": 2.82, "magnetic_order": "none"}, "notes_on_the_results": {"notes": ["Spin–orbit coupling doesn't change the gap in r²SCAN on this structure, and so is taken not to change HSE06's."]}, "run_times": {"this_property": ["HSE06 single point with band energies (9 atoms, 75 k-points, bands at 3 k-points): 32 s on 16 vCPUs (Intel Xeon).", "r²SCAN single point, 2 runs (9 atoms): 10 s (75 k-points) and 13 s (192 k-points) on 4 vCPUs (Intel Xeon).", "r²SCAN single point with band energies, 2 runs (9 atoms, 75 k-points): 9 s (bands at 3 k-points) and 16 s (bands at 34 k-points) on 4 vCPUs (Intel Xeon).", "r²SCAN+SOC single point with band energies (9 atoms, 75 k-points, with a search for the band edges over many further k-points): 33 s on 16 vCPUs (Intel Xeon).", "Together these used 21 vCPU-minutes.", "Of these, the runs added for a study of the band edges with spin–orbit coupling (methods run: r²SCAN, r²SCAN+SOC) used 12 vCPU-minutes.", "A calculation may also rest on runs that weren't added for it."]}}